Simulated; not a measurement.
{"formula": "Ti2WIn", "space_group": "P4/mmm", "property": "optical response and colour of a metal", "method": {"name": "r²SCAN", "program": "dft", "known_error": "In our tests on 21 metals, its reflectance near 633 nm missed the measured one by 4 percentage points in the median, but by 19 to 28 in copper, TiN and AuAl₂, and in an earlier test by 38 in VN."}, "notes": ["The spectrum is that of independent particles, without local fields or spin–orbit coupling. The free electrons' damping isn't calculated, but taken as 0.1 eV. The transitions between bands are smeared by 0.1 eV, and their lifetimes, which would smooth peaks and dips, are left out.", "A reflectance is a flat surface's at normal incidence, and the colour is that of its mirror reflection in daylight. They and ε are means over polarisations. The film is free-standing and has that mean ε, and the sunlight is AM1.5G. The sphere is far smaller than the wavelength, and a value for a range is a mean over photon energy.", "The lowest plasmon is taken as the first energy at which ε₁ rises through zero with an ε₂ under 2, or under 5 if that zero is sharp. The strongest peak of energy loss can lie far higher. Over 8 eV ε₁ often grazes zero, so the plasmon can be many eV wide, and another zero could have counted. Its energy hasn't been tested against measurement."], "values": {"unscreened_plasma_energy_of_free_electrons_eV": 3.75, "least_unscreened_plasma_energy_over_polarisations_eV": 3.46, "polarisation_of_plasmon_and_onset": "across c", "lowest_plasmon_eV": 15.28, "interband_onset_eV": null, "reflectance_percent": {"450 nm": 51, "550 nm": 53, "633 nm": 52, "650 nm": 52}, "permittivity_at_633_nm": {"ε1": 10, "ε2": 24}, "interband_ε2": {"0.5 eV": 20, "0.75 eV": 28, "1 eV": 22, "1.25 eV": 23, "1.5 eV": 24, "2 eV": 23, "3 eV": 19, "5 eV": 14}, "colour_CIELAB": {"L*": 78, "a*": -3, "b*": 2, "C*": 3}, "sunlight_absorbed_by_an_opaque_piece_percent": 47, "daylight_through_a_10_nm_film_percent": 17, "width_of_hyperbolic_range_eV": 0.0, "absorption_of_a_small_sphere_in_water_um2_per_um3": {"400 to 700 nm": 10, "700 to 1350 nm": 3.9}, "mean_interband_ε2_from_800_to_2500_nm": 24}, "structure": {"cell": {"a": 3.292, "c": 6.422}, "sites": [["Ti", "2g", 0, 0, 0.2212], ["W", "1c", 0.5, 0.5, 0], ["In", "1d", 0.5, 0.5, 0.5]], "relaxed_in": "r²SCAN", "starting_structure": "a calculated one from the Open Quantum Materials Database"}, "ground_state": {"method": "r²SCAN", "program": "dft", "energy_above_hull_meV_per_atom": 0, "magnetic_order": "none"}, "notes_on_the_results": {"notes": ["The free electrons' plasma energy is 3.75 eV (3.9 across c and 3.5 along c). The plasmon is given for light polarised across c, where the crystal conducts best. That polarisation's ε₁ first rises through zero at 0.53 eV, but with an ε₂ of 41 that is too damped to count as a plasmon. The lowest zero that is sharp, or has little loss, is the plasmon at 15.28 eV.", "Up to 8 eV, the mean ε₂ of the transitions between bands has local peaks of 33 at 0.7 eV and 25 at 2.3 eV. For light polarised across c, the ε₂ of the transitions between bands is already over 1 at 0.3 eV, the lowest energy that is looked at, so no onset is given. A clear window, in which it stays under 1 just above the plasmon, is looked for only where the plasmon lies under 5 eV.", "At 633 nm, depending on the polarisation, it reflects 49% across c and 57% along c, a contrast of 7 points by the unrounded values.", "The absorption of a small sphere of it in water has no strong, clear peak between 0.5 and 5 eV, but rises to 39 μm² per μm³ by 5 eV. The sphere's plasmon needs ε₁ near −3.5 and a small ε₂.", "From 3.88 eV to 4.46 eV, ε₁ is negative for one polarisation and positive for another, and that is the widest of several such stretches. But to count as hyperbolic it has to be larger in size than ε₂ in both, and no such range is 0.05 eV wide. Within that stretch it comes nearest at 4.28 eV, where ε is 2.0 + 14i across c and −5.9 + 20i along c."]}, "run_times": {"this_property": ["r²SCAN single point with independent-particle optics (4 atoms, 968 k-points, 37 empty bands): 3.4 min on 4 vCPUs (AMD EPYC)."]}}